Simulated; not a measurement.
{"formula": "CaSc2Ru", "space_group": "P4/mmm", "property": "relaxed structure and formation energy", "method": {"name": "r²SCAN", "program": "dft", "known_error": "On alloys and other crystals with few anions or none in our tests, it missed measured formation enthalpies by 0.05 eV per atom and volumes by 1.5% on average. Its competing phases and elements may have used any of our builds. Put on one zero, their energies agreed within 0.13 meV per atom in nine of ten, but about one magnetic run in fifty ended in another state."}, "notes": ["A learned potential took the relaxation's first steps, and DFT finished it. No distortion of lower symmetry was looked for, except any that an order of spins or orbitals brings, so the crystal may be unstable against one.", "The hull is built from a list of measured and predicted phases of these elements, in the same method. Most of those were relaxed by a learned potential and then loosely by DFT, which in a few left the potential's cell as it was.", "In our tests the cohesive energies of 22 transition metals missed by 0.4 eV per atom on average, and a compound carries its elements' errors in proportion.", "The states at the Fermi level are averaged over about 0.1 eV.", "The formation energy is relative to fcc Ca, hcp Sc (ferromagnetic in r²SCAN, unlike the real metal; the moments lower that metal by about 40 meV per Sc atom) and hcp Ru.", "Our list of phases has no other structure of this formula, so none was compared."], "structure": {"cell": {"a": 3.265, "c": 9.037}, "sites": [["Ca", "1a", 0, 0, 0], ["Sc", "2h", 0.5, 0.5, 0.3331], ["Ru", "1b", 0, 0, 0.5]], "relaxed_in": "r²SCAN", "before_relaxation": {"source": "a calculated one from the Alexandria database", "space_group": "P4/mmm", "cell": {"a": 3.283, "c": 8.888}, "sites": [["Ca", "1a", 0, 0, 0], ["Sc", "2h", 0.5, 0.5, 0.3294], ["Ru", "1b", 0, 0, 0.5]]}}, "values": {"formation_energy_eV_per_atom": -0.296, "energy_above_hull_meV_per_atom": 84, "cohesive_energy_eV_per_atom": 4.4, "band_gap_eV": 0.0, "states_at_fermi_level_per_eV_per_atom": 0.54, "unenhanced_sommerfeld_coefficient_mJ_per_K2_per_mol_of_atoms": 1.27, "density_g_per_cm3": 3.98, "volume_Å3_per_atom": 24.08, "magnetic_order": "none", "dimensions_of_bonding": 3, "is_polar": false, "nearest_neighbours_Å": {"Sc–Ru": 2.76, "Ca–Ca": 3.26}, "neighbours": {"Ca": "4 Ca at 3.26 Å and 8 Sc at 3.79 Å [distorted cuboctahedron]", "Sc": "4 Ru at 2.76 Å, 5 Sc (1 at 3.02 and 4 at 3.26 Å) and 4 Ca at 3.79 Å", "Ru": "8 Sc at 2.76 Å [cube]"}, "shortest_distances_of_other_pairs_Å": {"Ru–Ru": 3.26}, "lowest_mixture_of_other_formulas": [{"formula": "Sc2Ru", "space_group": "I4/mmm", "share_of_atoms": 0.75, "formation_energy_eV_per_atom": -0.506, "structure_is_from": "OQMD"}, {"formula": "Ca", "share_of_atoms": 0.25}], "energy_above_that_mixture_meV_per_atom": 84}, "notes_on_the_results": {"notes": ["The relaxed crystal is itself among the listed phases, one built by analogy with a form of Sc₂MgRu.", "No lower state came from starting with parallel or opposed spins."]}, "run_times": {"relaxation_and_ground_state": ["The learned potential PET-MAD, first guess at the structure, which DFT may not use (4 atoms): 16 s on 4 vCPUs (AMD EPYC).", "r²SCAN single point, 11 runs: from 3 s (4 atoms, 384 k-points, light settings) to 26 s (8 atoms, 162 k-points, spin-polarised, light settings) on 4 vCPUs, summing to 1.7 min.", "r²SCAN relaxation (4 atoms, 384 k-points, 5 steps): 7 s on 4 vCPUs (AMD EPYC).", "r²SCAN relaxation (4 atoms, 2,250 k-points, 5 steps): 9 s on 16 vCPUs (AMD EPYC).", "r²SCAN single point with band energies (4 atoms, 432 k-points, bands at 205 k-points): 13 s on 4 vCPUs (Intel Xeon).", "Together these used 12 vCPU-minutes."]}}